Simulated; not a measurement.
{"material": "amorphous SiO₂/largely crystalline HfO₂ with an oxide layer of 75% Nb and 25% Ac", "family": "dipole layers between amorphous silica and largely crystalline hafnia", "design": {"dopant": "Ac", "codopant": "Nb", "share": 75}, "added_cations_1e14_per_cm2": {"Ac": 1.81, "Nb": 5.44}, "method": "Learned potentials made this structure. NEP89 quenched the two films, and PET-MAD relaxed them, and then, with every mass set to 25 u, melted the middle of the stack at 5000 K, held it at 3200 K for 4.5 ps, cooled it to 1400 K in 9 ps and then to 100 K, and relaxed it. r²SCAN at 500 eV (PAW, Γ point, dipole correction) then relaxed it for up to 12 steps, towards 0.12 eV/Å. Atoms tagged 0 stayed where the potentials put them, and those tagged 2 moved as one body. The undoped stacks' and crystalline oxides' values were calculated beforehand in the DFT code, with the same PAW files. A threshold shift is the vacuum step of a blank, which is the same stack with a layer of HfO₂, less this stack's.", "check_against_measurements": "This method missed its check: for six elements, differences between mean shifts were 0.32 V off, where 0.25 was allowed and predicting no change gives 0.44. That supports a large change's direction, and not its size. The other quantities are unchecked. No measured shift was compared for Ac. No measured shift was compared for Nb.", "limits": "There is no silicon channel, gate metal or fixed charge, and the layer was put at the interface by hand. The potentials have no explicit long-range electrostatics. PET-MAD's energies favour large dipoles more than r²SCAN's do, so it probably exaggerates differences between layers. The slab's free faces can set its gap. The melt's height is fixed by an assumed volume for each oxide, which the added thickness mostly repeats.", "note": "This is one small glass. Its step scatters from glass to glass by 0.6 to 1.2 V, depending on the layer, so only the mean of many is a prediction. A state's shares are as the DFT code divides it among the atoms, and another division would give other shares.", "zero_of_the_shifts": "The blank only adds HfO₂ to HfO₂, which should shift nothing, yet its vacuum step lies 0.26 ± 0.05 V from that of the stack with no layer, for an unknown cause. So the zero of these shifts is unsure by about that much, and those from the blank were mostly more negative than the measured ones. This layer's mean shift is negative from the blank and positive from the stack with no layer, so the calculation doesn't show which way it moves a threshold.", "threshold_shift_of_all_cells_V": {"mean": -0.181, "standard_error": 0.074, "cells": 128, "mean_from_the_stack_with_no_layer": 0.084}, "r2SCAN": {"vacuum_step_hafnia_less_silica_eV": -0.906, "slab_gap_eV": 3.109, "highest_filled_state_shares": {"O": 0.95, "Si": 0.0, "Hf": 0.05, "Nb": 0.0, "Ac": 0.0}, "lowest_empty_state_shares": {"O": 0.31, "Si": 0.0, "Hf": 0.06, "Nb": 0.62, "Ac": 0.0}, "threshold_shift_V": -0.433, "largest_force_left_eV_per_angstrom": 0.081, "dopants": {"Ac": {"effective_coordination_number": 6.33, "oxygen_bond_angstrom": 2.57, "share_of_its_oxygens_on_Si": 0.21, "share_of_its_oxygens_on_Hf": 0.57}, "Nb": {"effective_coordination_number": 4.79, "oxygen_bond_angstrom": 1.93, "share_of_its_oxygens_on_Si": 0.19, "share_of_its_oxygens_on_Hf": 0.67}}, "Si_O_Si_bridges": 44, "oxygens_on_one_Si": 8, "O_O_bonds": 0}, "structure_from_the_learned_potentials": {"cell_angstrom": [10.5, 10.5, 30.0], "elements": "O Si O O O O Si O O O Si O O O Si O O Si O Si O Si O O O Si O Si Si O Si Si O O O O Si O O O O O Si O O O O O Si Si Si Si O O O O O O O O Si O O Si Si Si O O Si O Si O Hf O O O Hf Hf Hf O O O Hf Hf O O O Hf Hf O O Hf O O O O Hf O O Hf Hf Hf O O O O O O Hf O Hf O O O O O Hf O Hf Hf O Hf O Hf O O O O O O Hf O Hf O O O O O Hf Hf O O O O O O O Nb Nb O Ac O O O O O O Nb O O O O Nb O O Nb O Nb Ac O", "tags": "10101111011001011011101010001011110111000010000100101010010000010110110022222221112212211212111112211222112221112121212121212121221122121211121111111111111111111111111111", "positions_angstrom": [[4.956, 8.314, 10.843], [9.276, 6.598, 8.999], [0.591, 0.494, 10.9], [2.996, 5.014, 5.282], [8.647, 2.664, 10.521], [4.328, 10.352, 15.589], [8.06, 6.089, 11.928], [9.842, 10.401, 13.38], [1.563, 6.036, 7.013], [7.927, 4.512, 12.205], [9.944, 10.171, 11.755], [9.256, 2.443, 7.566], [2.486, 1.594, 9.006], [8.532, 0.036, 10.999], [8.118, 1.306, 7.455], [4.42, 1.222, 13.263], [0.202, 8.098, 14.424], [5.619, 5.34, 8.553], [3.071, 0.052, 11.286], [2.058, 1.15, 10.531], [3.882, 4.919, 16.078], [3.418, 9.474, 7.536], [1.312, 6.57, 12.634], [8.483, 7.932, 8.48], [5.546, 3.278, 14.025], [4.455, 5.193, 5.985], [5.246, 6.572, 5.622], [1.819, 4.564, 6.349], [3.551, 9.12, 10.582], [4.248, 5.209, 7.643], [9.132, 3.481, 11.84], [1.161, 3.942, 10.374], [8.613, 6.333, 10.432], [10.405, 4.346, 11.301], [0.328, 7.123, 8.945], [3.9, 6.279, 12.103], [3.76, 10.435, 13.993], [2.13, 5.25, 10.436], [0.644, 3.569, 8.854], [4.739, 2.2, 7.699], [10.146, 8.079, 6.571], [4.772, 8.794, 6.96], [5.232, 6.753, 11.289], [6.522, 4.073, 8.034], [7.016, 1.912, 6.421], [3.622, 9.763, 9.139], [6.17, 6.789, 8.081], [6.591, 1.65, 11.785], [5.922, 2.996, 6.943], [5.887, 7.631, 6.707], [7.702, 1.364, 10.516], [8.675, 8.676, 7.055], [0.33, 5.83, 17.281], [8.685, 10.321, 7.104], [1.909, 2.674, 11.147], [0.257, 4.085, 6.246], [2.465, 3.141, 6.87], [6.598, 6.765, 12.149], [2.119, 8.528, 7.389], [7.323, 1.287, 8.87], [10.026, 3.853, 7.7], [3.101, 0.407, 6.803], [5.366, 3.873, 5.683], [2.413, 6.486, 11.455], [0.922, 7.451, 7.452], [5.949, 1.805, 13.304], [6.512, 7.821, 18.939], [9.201, 5.213, 8.1], [0.012, 7.493, 12.91], [5.399, 5.584, 10.133], [3.167, 1.871, 7.551], [7.318, 8.254, 6.217], [9.799, 2.488, 23.188], [8.444, 9.492, 24.649], [3.193, 5.988, 24.659], [8.444, 5.987, 24.65], [9.812, 5.987, 23.182], [7.142, 4.235, 24.288], [9.812, 9.489, 23.18], [6.853, 4.353, 19.004], [5.112, 7.527, 15.854], [3.89, 6.903, 18.814], [1.897, 7.737, 24.289], [7.149, 7.738, 24.28], [4.368, 6.003, 21.09], [8.385, 0.752, 22.699], [5.994, 2.49, 24.717], [0.545, 2.526, 19.351], [8.22, 4.284, 20.559], [3.136, 4.23, 22.708], [1.82, 6.068, 20.862], [1.889, 0.74, 24.296], [9.628, 2.476, 20.954], [4.158, 9.44, 20.999], [7.113, 2.475, 20.763], [10.012, 0.558, 19.079], [8.101, 7.899, 20.597], [0.742, 2.488, 24.718], [5.664, 4.235, 22.904], [3.221, 0.424, 17.326], [2.955, 4.24, 20.627], [4.56, 5.988, 23.186], [0.416, 4.235, 22.906], [6.004, 5.993, 24.708], [9.42, 9.519, 21.097], [2.224, 1.374, 18.776], [3.148, 7.74, 22.704], [5.663, 0.742, 22.904], [4.547, 2.489, 23.195], [9.56, 5.943, 21.021], [3.107, 0.758, 20.588], [7.084, 6.097, 20.812], [6.005, 9.486, 24.71], [9.242, 0.67, 15.793], [5.674, 7.74, 22.892], [7.0, 9.738, 20.371], [7.142, 0.741, 24.287], [4.391, 2.44, 21.003], [4.559, 9.49, 23.188], [7.52, 1.532, 16.437], [3.185, 2.491, 24.677], [2.946, 7.754, 20.465], [8.386, 4.229, 22.7], [5.723, 2.625, 19.32], [0.752, 5.991, 24.713], [1.707, 9.623, 20.189], [3.193, 9.491, 24.66], [1.84, 2.463, 20.943], [0.416, 0.742, 22.905], [3.134, 0.752, 22.709], [5.567, 5.93, 19.451], [4.377, 4.192, 19.159], [1.891, 4.235, 24.295], [8.436, 2.49, 24.668], [2.195, 10.458, 14.07], [0.426, 7.739, 22.896], [8.318, 3.334, 16.4], [8.399, 7.74, 22.695], [8.406, 0.782, 20.517], [0.341, 5.948, 19.408], [6.635, 9.92, 16.822], [0.752, 9.485, 24.711], [1.591, 4.289, 19.14], [7.704, 8.627, 14.762], [9.516, 2.542, 13.036], [0.287, 4.197, 15.035], [3.082, 2.122, 15.964], [10.062, 4.169, 16.665], [5.975, 9.675, 18.618], [4.666, 0.814, 18.99], [2.716, 7.062, 16.756], [1.646, 9.712, 17.3], [9.583, 4.205, 19.022], [1.506, 7.607, 18.845], [5.652, 2.583, 17.002], [2.437, 7.948, 10.727], [6.738, 1.067, 14.547], [4.512, 3.297, 15.674], [7.262, 1.097, 18.559], [10.313, 8.583, 11.716], [4.278, 9.224, 17.93], [9.807, 8.895, 16.911], [9.4, 9.323, 15.185], [0.418, 2.634, 17.227], [9.122, 6.674, 12.99], [5.832, 8.971, 15.169], [4.742, 9.153, 13.576], [0.33, 9.31, 18.757], [0.653, 1.813, 14.436], [9.56, 7.822, 19.189]]}, "structure_after_r2SCAN": {"cell_angstrom": [10.5, 10.5, 30.0], "elements": "O Si O O O O Si O O O Si O O O Si O O Si O Si O Si O O O Si O Si Si O Si Si O O O O Si O O O O O Si O O O O O Si Si Si Si O O O O O O O O Si O O Si Si Si O O Si O Si O Hf O O O Hf Hf Hf O O O Hf Hf O O O Hf Hf O O Hf O O O O Hf O O Hf Hf Hf O O O O O O Hf O Hf O O O O O Hf O Hf Hf O Hf O Hf O O O O O O Hf O Hf O O O O O Hf Hf O O O O O O O Nb Nb O Ac O O O O O O Nb O O O O Nb O O Nb O Nb Ac O", "tags": "10101111011001011011101010001011110111000010000100101010010000010110110022222221112212211212111112211222112221112121212121212121221122121211121111111111111111111111111111", "positions_angstrom": [[4.956, 8.272, 10.766], [9.276, 6.598, 8.999], [0.573, 0.35, 10.53], [2.996, 5.014, 5.282], [8.769, 2.681, 10.433], [4.576, 10.719, 15.186], [8.046, 6.122, 11.914], [10.172, 10.592, 13.114], [1.563, 6.036, 7.013], [7.885, 4.54, 12.091], [9.988, 10.173, 11.561], [9.256, 2.443, 7.566], [2.486, 1.594, 9.006], [8.52, 0.079, 10.969], [8.118, 1.306, 7.455], [4.416, 1.502, 12.882], [0.298, 8.247, 14.243], [5.619, 5.34, 8.553], [3.01, -0.021, 11.284], [2.028, 1.074, 10.468], [3.944, 5.421, 15.468], [3.418, 9.474, 7.536], [1.282, 6.589, 12.51], [8.483, 7.932, 8.48], [5.539, 3.639, 13.502], [4.455, 5.193, 5.985], [5.246, 6.572, 5.622], [1.819, 4.564, 6.349], [3.548, 9.071, 10.557], [4.248, 5.209, 7.643], [9.109, 3.522, 11.786], [1.142, 3.896, 10.381], [8.608, 6.363, 10.423], [10.421, 4.379, 11.308], [0.328, 7.123, 8.945], [3.891, 6.295, 12.092], [3.867, 10.691, 13.655], [2.192, 5.142, 10.439], [0.644, 3.569, 8.854], [4.739, 2.2, 7.699], [10.146, 8.079, 6.571], [4.772, 8.794, 6.96], [5.233, 6.739, 11.275], [6.522, 4.073, 8.034], [7.016, 1.912, 6.421], [3.622, 9.763, 9.139], [6.17, 6.789, 8.081], [6.552, 1.837, 11.471], [5.922, 2.996, 6.943], [5.887, 7.631, 6.707], [7.759, 1.426, 10.441], [8.675, 8.676, 7.055], [0.582, 6.351, 16.683], [8.685, 10.321, 7.104], [1.782, 2.56, 11.178], [0.257, 4.085, 6.246], [2.465, 3.141, 6.87], [6.589, 6.8, 12.144], [2.119, 8.528, 7.389], [7.323, 1.287, 8.87], [10.026, 3.853, 7.7], [3.101, 0.407, 6.803], [5.366, 3.873, 5.683], [2.42, 6.446, 11.389], [0.922, 7.451, 7.452], [5.926, 2.12, 12.951], [6.688, 8.352, 18.442], [9.201, 5.213, 8.1], [-0.005, 7.518, 12.822], [5.402, 5.56, 10.134], [3.167, 1.871, 7.551], [7.318, 8.254, 6.217], [10.16, 3.022, 22.528], [8.806, 10.026, 23.988], [3.555, 6.522, 23.998], [8.805, 6.521, 23.99], [10.173, 6.521, 22.521], [7.504, 4.769, 23.627], [10.173, 10.023, 22.519], [7.133, 4.878, 18.371], [5.449, 7.909, 15.525], [4.091, 7.306, 18.153], [2.258, 8.272, 23.628], [7.51, 8.272, 23.619], [4.708, 6.541, 20.437], [8.747, 1.286, 22.038], [6.356, 3.024, 24.056], [0.834, 3.06, 18.734], [8.517, 4.816, 19.922], [3.497, 4.764, 22.047], [2.156, 6.611, 20.226], [2.251, 1.274, 23.635], [9.938, 3.022, 20.329], [4.573, 9.982, 20.314], [7.421, 3.022, 20.152], [10.264, 1.156, 18.46], [8.288, 8.415, 19.998], [1.103, 3.022, 24.058], [6.026, 4.77, 22.243], [3.359, 0.851, 16.781], [3.253, 4.789, 19.981], [4.921, 6.522, 22.526], [0.777, 4.77, 22.245], [6.365, 6.527, 24.048], [9.818, 10.047, 20.336], [2.476, 1.93, 18.198], [3.51, 8.274, 22.044], [6.025, 1.276, 22.243], [4.909, 3.023, 22.535], [9.91, 6.361, 20.426], [3.394, 1.319, 19.964], [7.39, 6.595, 20.17], [6.366, 10.021, 24.049], [9.404, 1.058, 15.397], [6.036, 8.274, 22.232], [7.312, 10.284, 19.83], [7.504, 1.275, 23.627], [4.708, 2.989, 20.378], [4.92, 10.024, 22.527], [7.72, 2.025, 15.91], [3.547, 3.025, 24.016], [3.278, 8.298, 19.769], [8.748, 4.763, 22.039], [6.006, 3.166, 18.705], [1.114, 6.526, 24.052], [2.034, 10.162, 19.663], [3.554, 10.025, 24.0], [2.141, 3.014, 20.343], [0.777, 1.276, 22.244], [3.496, 1.286, 22.049], [5.83, 6.438, 18.773], [4.645, 4.696, 18.503], [2.252, 4.769, 23.634], [8.797, 3.024, 24.007], [2.328, 10.649, 13.984], [0.788, 8.273, 22.235], [8.508, 3.814, 15.862], [8.76, 8.274, 22.034], [8.689, 1.362, 19.858], [0.64, 6.456, 18.811], [6.761, 10.349, 16.414], [1.113, 10.019, 24.051], [1.874, 4.809, 18.519], [7.935, 9.057, 14.36], [9.376, 2.603, 13.012], [0.398, 4.655, 14.445], [3.269, 2.563, 15.451], [10.232, 4.696, 16.096], [6.096, 10.205, 18.197], [4.897, 1.388, 18.371], [2.802, 7.616, 16.112], [1.748, 10.274, 16.833], [9.853, 4.722, 18.367], [1.72, 8.171, 18.288], [5.876, 3.136, 16.454], [2.449, 7.88, 10.612], [6.785, 1.436, 14.152], [4.635, 3.802, 15.199], [7.496, 1.628, 18.001], [10.219, 8.563, 11.598], [4.358, 9.697, 17.584], [9.947, 9.368, 16.636], [9.612, 9.7, 14.881], [0.651, 3.164, 16.599], [9.119, 6.678, 12.979], [6.06, 9.351, 14.77], [4.817, 9.402, 13.237], [0.478, 9.803, 18.401], [0.885, 2.209, 14.114], [9.775, 8.212, 18.696]]}, "run_times": ["melt and quench of 2 cells with the learned potential PET-MAD, 64 runs (170 atoms): 3,037 to 6,193 s each on 4 vCPUs (AMD EPYC, Intel Xeon).", "r²SCAN relaxation, 128 runs (170 atoms): 350 to 2,711 s each on 16 vCPUs (AMD EPYC, Intel Xeon).", "HSE06 single point, 4 runs (170 atoms): 1,071 to 3,193 s each on 16 vCPUs (AMD EPYC, Intel Xeon)."]}